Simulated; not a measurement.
{"formula": "BiOI", "space_group": "P4/nmm", "property": "relaxed structure and ground state", "method": {"name": "MS2", "program": "VASP 6.6.1", "in_general": "The crystal is relaxed with density functional theory in VASP, a plane-wave PAW code, using MS2, a meta-GGA functional, with spin. DFT starts from a learned potential's guess (PET-MAD or PET-OMat) where that lies near the starting structure, and from the starting structure too where the guess goes far. A few collinear magnetic orders are tried wherever a moment survives, and the relaxation keeps the starting symmetry unless such an order lowers it. All this is at 0 K, for perfectly ordered crystals, without zero-point energy, spin–orbit coupling, a Hubbard U or long-range dispersion forces. VASP gives the energies, forces and stresses, and our own optimiser moves the atoms and the cell, with the stress corrected for the finite cutoff. In our tests, runs on one structure settled in states up to 0.17 eV per atom apart, and volumes were up to 8% too small.", "caveats": ["Spin–orbit coupling, which is left out, may narrow this gap. In our tests on 266 insulators with bismuth, pooled over methods from PBE and r²SCAN to hybrids and G₀W₀, it took 0.45 eV off the gap in the median, and up to 1.7."]}, "values": {"volume_Å3_per_atom": 25.6, "density_g_per_cm3": 7.61, "formation_energy_eV_per_atom": -0.969, "band_gap_eV": 1.76, "least_direct_gap_eV": 2.08, "magnetic_order": "none"}, "structure": {"origin_choice": 2, "cell": {"a": 3.989, "c": 9.654}, "sites": [["Bi", "2c", 0.25, 0.25, 0.1265], ["O", "2a", 0.75, 0.25, 0], ["I", "2c", 0.25, 0.25, 0.6834]], "relaxed_in": "MS2", "starting_structure": "a measured one from the Crystallography Open Database", "before_relaxation": {"space_group": "P4/nmm", "origin_choice": 2, "cell": {"a": 3.994, "c": 9.155}, "sites": [["Bi", "2c", 0.25, 0.25, 0.1336], ["O", "2a", 0.75, 0.25, 0], ["I", "2c", 0.25, 0.25, 0.6659]]}}, "measured": ["Measured at 295 K: a = 3.994 Å and c = 9.155 Å (Kandanapitiye et al., Inorganic Chemistry, 2014; COD 4341500). The relaxed volume is 5.2% larger. In the measured cell, the relaxed fractional coordinates put every atom within 0.16 Å of its measured place."], "notes_on_the_results": {"notes": ["Relaxed BiOI: space group P4/nmm, 6 atoms in the primitive cell, 25.60 Å³ per atom, 7.61 g/cm³", "Neighbours: Bi has 4 O at 2.34 Å and 4 I at 3.36 Å [BiO₄I₄ square antiprism]. O has 4 Bi at 2.34 Å. I has 4 Bi at 3.36 Å. The shortest Bi–Bi distance is 3.73 Å.", "The strongest bonds, judged by their lengths, form layers, and the shortest contact between those is I–I at 4.53 Å.", "Formation energy: −0.969 eV per atom, from rhombohedral Bi (space group R-3m), O₂ molecules and solid I₂ (space group Cmce).", "Magnetism: no moments survive from a start with parallel spins.", "Band gap (MS2): 1.76 eV, indirect, from X to Z. The least direct gap is 2.08 eV, at Z. Spin–orbit coupling, which is left out, may narrow this gap. In our tests on 266 insulators with bismuth, pooled over methods from PBE and r²SCAN to hybrids and G₀W₀, it took 0.45 eV off the gap in the median, and up to 1.7."]}, "run_times": {"this_calculation": ["VASP, MS2 single point (6 atoms, 32 k-points, spin-polarised, light settings): 68 s on 4 vCPUs (AMD EPYC).", "The learned potential PET-OMat, finite-difference Hessian to precondition DFT's relaxation, 2 runs (6 atoms): 8 to 11 s each on 4 vCPUs.", "VASP, MS2 relaxation, 2 runs (6 atoms): 2.6 min (32 k-points, 4 steps) and 3.5 min (128 k-points, 3 steps) on 4 vCPUs (AMD EPYC).", "VASP, MS2 single point with band energies (6 atoms, 64 k-points, bands at 78 k-points): 5.7 min on 4 vCPUs (AMD EPYC).", "Together these used 53 vCPU-minutes."]}}